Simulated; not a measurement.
{"formula": "Sc2Mg", "space_group": "I4/mmm", "property": "a calculation that gave no result", "of": {"calculation": "magnetocrystalline anisotropy", "settings": {"functional": "r2SCAN", "self-consistent": false}}, "method": {"name": "magnetocrystalline anisotropy, for the crystal as relaxed in r²SCAN", "program": "dft"}, "notes": ["The remaining notes are on the crystal's structure and ground state.", "r²SCAN can give a metal moments that are too large, or that the real one lacks, and can choose the wrong order."], "structure": {"cell": {"a": 3.318, "c": 13.139}, "sites": [["Sc", "4e", 0, 0, 0.3334], ["Mg", "2a", 0, 0, 0]], "relaxed_in": "r²SCAN", "starting_structure": "a calculated one from the Alexandria database"}, "ground_state": {"method": "r²SCAN", "program": "dft", "energy_above_hull_meV_per_atom": 0, "magnetic_order": "ferromagnetic"}, "notes_on_the_results": {"notes": ["The anisotropy is not settled, since the spins' response to spin–orbit coupling could not be solved."]}, "run_times": {"this_calculation": ["r²SCAN single point with force-theorem magnetic anisotropy, stopped by an error (3 atoms, 512 k-points, spin-polarised): 9 s on 16 vCPUs (AMD EPYC)."]}}